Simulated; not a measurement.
{"formula": "C20H20F6O4PS8", "space_group": "P-1", "property": "Bader charges", "method": {"name": "r²SCAN+rVV10, with Bader's analysis of the density", "program": "our DFT code", "known_error": "In our tests on over 100 crystals, our DFT code's and VASP's mean charges of an element differed by 0.01 e in the median, and by about 0.3 e at most, in perchlorates, where our DFT code's match a calculation with all the electrons."}, "notes": ["Sites are numbered by element in the order of the structure's list, and are given only where an element's atoms differ by 0.05 e or more.", "A Bader charge is not an oxidation state: in a salt it's usually smaller, and in an alloy it also counts how the atoms share the space.", "Our own script averages the atoms' charges, and gives any maximum of the density on a bond between two like atoms of a non-metal or metalloid to those atoms.", "Electrons between the atoms, as in an electride, count as an atom's unless the density has a maximum there."], "values": {"mean_charges_e": {"C": 0.09, "H": 0.07, "P": 4.0, "O": -1.12, "S": 0.29, "F": -0.83}, "charges_of_unlike_sites_e": {"C1": 0.0, "C2": -0.14, "C3": 0.44, "C4": -0.32, "C5": 0.48, "C6": -0.14, "C7": -0.3, "C8": -0.01, "C9": 0.46, "C10": 0.43, "H1": 0.05, "H2": 0.08, "H3": 0.06, "H4": 0.05, "H5": 0.07, "H6": 0.04, "H7": 0.08, "H8": 0.09, "H9": 0.1, "H10": 0.07, "S1": 0.25, "S2": 0.33, "S3": 0.26, "S4": 0.31}, "mean_basin_volumes_Å3": {"C": 8.9, "H": 6.1, "P": 2.2, "O": 13.9, "S": 23.1, "F": 14.3}}, "structure": {"cell": {"a": 6.86, "b": 7.495, "c": 13.866, "alpha": 98.28, "beta": 91.87, "gamma": 114.51}, "sites": [["C", "2i", 0.0972, 0.1328, 0.7], ["C", "2i", 0.1763, 0.3099, 0.6505], ["C", "2i", 0.2407, 0.6579, 0.0833], ["C", "2i", 0.2521, 0.5039, 0.5054], ["C", "2i", 0.2621, 0.5624, 0.2317], ["C", "2i", 0.2672, 0.5038, 0.6925], ["C", "2i", 0.2694, 0.558, 0.4148], ["C", "2i", 0.3142, 0.5886, 0.7992], ["C", "2i", 0.3492, 0.7565, 0.2753], ["C", "2i", 0.4354, 0.847, 0.1253], ["H", "2i", 0.0749, 0.9584, 0.3212], ["H", "2i", 0.0931, 0.679, 0.0891], ["H", "2i", 0.1193, 0.1752, 0.7795], ["H", "2i", 0.1805, 0.0383, 0.6793], ["H", "2i", 0.2208, 0.6735, 0.8206], ["H", "2i", 0.2753, 0.4702, 0.8425], ["H", "2i", 0.2533, 0.6076, 0.0071], ["H", "2i", 0.4175, 0.175, 0.8783], ["H", "2i", 0.4461, 0.9673, 0.0875], ["H", "2i", 0.4849, 0.6895, 0.8175], ["P", "1a", 0, 0, 0], ["O", "2i", 0.2267, 0.4987, 0.1345], ["O", "2i", 0.4175, 0.9119, 0.2271], ["S", "2i", 0.1435, 0.2581, 0.5222], ["S", "2i", 0.1855, 0.3836, 0.3069], ["S", "2i", 0.3392, 0.6773, 0.613], ["S", "2i", 0.3788, 0.8076, 0.4023], ["F", "2i", 0.1492, 0.0703, 0.1032], ["F", "2i", 0.1472, 0.8945, 0.9538], ["F", "2i", 0.1548, 0.205, 0.964]], "relaxed_in": "r²SCAN+rVV10", "starting_structure": "a measured one from the Crystallography Open Database"}, "ground_state": {"method": "r²SCAN+rVV10", "program": "our DFT code", "energy_above_hull_meV_per_atom": 220, "magnetic_order": "none"}, "notes_on_the_results": {"notes": ["The remaining notes are on the crystal's structure and ground state.", "The ground state's Fermi level lies about 2.0 eV above a gap of about 0.7 eV, with 7 electrons between them for every 59 atoms, and about 0.2 eV below a gap of about 1.1 eV, with 1 hole between them for every 59 atoms."]}, "run_times": {"this_property": ["Our DFT code, r²SCAN+rVV10 single point with Bader charges (59 atoms, 168 k-points): 1.8 min on 16 vCPUs (Intel Xeon)."]}}